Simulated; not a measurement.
{"formula": "SrNi4P2", "space_group": "R-3m", "property": "electric field gradients and quadrupole couplings", "method": {"name": "r²SCAN", "program": "dft", "known_error": "In our tests on 74 crystals, none a known magnet or with a U, 83 quadrupole couplings lay typically 10% from the measured ones, but small ones can be far off, and in four salts with nearly degenerate d orbitals Fe's Mössbauer splittings were mostly 1.6 to 3 times too large."}, "notes": ["The gradients are those of the magnetic state, whose order, uneven filling of the orbitals or slight distortion can give a site a gradient or an asymmetry that the structure's symmetry forbids. An NQR line leaves out the hyperfine field of that order, which would split it."], "caution": "Some of these results are doubtful; see the notes after them.", "structure": {"cell": {"a": 3.873, "c": 23.265}, "sites": [["Sr", "3a", 0, 0, 0], ["Ni", "6c", 0, 0, 0.1431], ["Ni", "6c", 0, 0, 0.4368], ["P", "6c", 0, 0, 0.2384]], "relaxed_in": "r²SCAN", "starting_structure": "a calculated one from the Alexandria database"}, "values": {"sites": null}, "ground_state": {"method": "r²SCAN", "program": "dft", "energy_above_hull_meV_per_atom": 69, "magnetic_order": "antiferromagnetic", "kind_of_order_is_decided_in_this_method": false}, "notes_on_the_results": {"notes": ["The gradients are for atoms at rest. Vzz is the tensor's principal value of largest size, in 10²¹ V/m², and η its asymmetry. C_Q is the size of eQVzz/h, for ⁶¹Ni, which has spin 3/2 and Q = +162 mb (Stone, IAEA, INDC(NDS)-0833, 2021). A site's number counts its element's sites in the structure's order. None is given as a value, since a gradient at Ni didn't settle.", "At Ni1, Vzz = +2.78 along c (towards a neighbouring P) and η = 0, so ⁶¹Ni has C_Q = 10.9 MHz and its NQR line at 5.45 MHz.", "The gradient at Ni2 didn't settle, since its Vzz of about +0.19 changes by 0.07 on a coarser mesh of k-points.", "By Löwdin's projections, Ni1's d orbitals hold 8.90 electrons, and dxy + dx²−y² − (dxz + dyz)/2 − dz² is +0.07, with z along the axis of Vzz. These counts move charge from anions to cations, so they compare only between sites with like neighbours, and to about 0.03 electron. A positive imbalance makes Vzz more positive, but uneven p orbitals, which aren't counted, often outweigh it.", "Vzz at other sites: Sr −4.87, P −1.52.", "At another element's site that isn't called unsure, a coarser mesh of k-points may change the gradient by up to a quarter, or by 0.04 × 10²¹ V/m² where it is small.", "The remaining notes are on the crystal's structure and ground state.", "The magnetic order is undecided, since the lowest states are too close to rank with confidence. DFT often gives a metal weak moments that the real one lacks, so this one's may not be real."]}, "run_times": {"this_property": ["r²SCAN single point with electric field gradients, 2 runs (14 atoms, spin-polarised): 23 s (578 k-points) and 44 s (1,323 k-points) on 16 vCPUs (AMD EPYC).", "r²SCAN single point (14 atoms, 675 k-points, spin-polarised): 30 s on 16 vCPUs (AMD EPYC).", "Together these used 26 vCPU-minutes."]}}